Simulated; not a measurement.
{"formula": "Cd4Te3Se", "space_group": "P-43m", "property": "point defect", "of": {"defect": "Te on Cd's site"}, "method": {"name": "r²SCAN+rVV10 supercell at one k-point, searched from several starting structures in PBEsol, corrected for its size, and set against HSE06's band edges", "program": "VASP 6.6.1, with our DFT code for the band edges and the permittivity, and pydefect 0.10.1 for the correction", "known_error": "This sort of defect wasn't checked systematically, but donors' levels deeper than 0.1 eV were 0.4 eV from measured ones on average, and anion vacancies' 0.6 eV; formation energies were 0.5 eV off for Schottky and Frenkel pairs, nearly all in halides, and a like calculation of neutral oxygen vacancies was 0.8 eV off."}, "notes": ["Charges from +4 to −2 were calculated, in a supercell of 48 atoms whose images lie 11.1 Å apart. There, at one mean-value k-point, away from Γ, VASP relaxed 28 defect structures with PBEsol, and then, with r²SCAN+rVV10, the best at each charge that the defect held. A relaxation stops, often at its first step in the second functional, once it is predicted to gain under 4 meV more in the first or 8 meV in the second, and that gain is counted. One that runs out of steps may have up to 50 meV left. The size correction (after Kumagai and Oba) uses a static permittivity of 10.5.", "The remaining notes are on the crystal's structure and ground state.", "Without spin–orbit coupling, a narrow gap in r²SCAN+rVV10 of a compound of Sb, Te, Hg or Tl can be too wide as well as too narrow.", "With spin–orbit coupling a gap in r²SCAN+rVV10 is usually too narrow, so it needn't be nearer the real one than the gap without."], "caution": "Some of these results are doubtful; see the notes after them.", "structure": {"cell": {"a": 6.414}, "sites": [["Cd", "4e", 0.2409, 0.2409, 0.2409], ["Te", "3c", 0, 0.5, 0.5], ["Se", "1a", 0, 0, 0]], "relaxed_in": "r²SCAN+rVV10", "starting_structure": "an ordered model of a disordered alloy, made by putting other elements into a structure from the Materials Project or the Crystallography Open Database and relaxing it with the learned potential PET-OMat"}, "values": {"host_band_gap_eV": 1.44, "stable_charges": [2, 1, 0], "transition_levels": [{"charges": "+2/+1", "above_valence_band_eV": 0.23, "below_conduction_band_eV": 1.22}, {"charges": "+1/0", "above_valence_band_eV": 0.4, "below_conduction_band_eV": 1.05}], "formation_energy_with_fermi_level_at_valence_band_top_eV": {"+2": 0.86, "+1": 1.09, "0": 1.48, "-1": 3.01, "-2": 4.44}, "formation_energy_with_fermi_level_in_mid_gap_eV": 1.48, "growth_for_these_energies": {"favours_the_defect": "most", "chemical_potentials_from_elements_at_0_K_eV": {"Te": 0.0, "Cd": -1.03}, "in_equilibrium_with": ["the phases into which the crystal would decompose, in its place", "elemental Te", "solid CdSe from the Materials Project"]}, "opposite_growth": {"chemical_potentials_from_elements_at_0_K_eV": {"Te": -1.03, "Cd": 0.0}, "in_equilibrium_with": ["the phases into which the crystal would decompose, in its place", "elemental Cd", "solid CdSe from the Materials Project"], "adds_to_formation_energy_eV": 2.07}, "unpaired_electrons": {"+2": 0, "+1": 1, "0": 0}, "capture_of_a_carrier": {"charge_before": 1, "captures": "electron", "zero_phonon_line_eV": 1.05, "relaxation_energy_eV": 0.53, "mean_phonon_energy_meV": 12, "huang_rhys_factor": 42.8, "classical_barrier_to_nonradiative_capture_eV": 0.13, "emission_peak_if_radiative_eV": 0.52, "emission_width_at_300_K_eV": 0.39}}, "ground_state": {"method": "r²SCAN+rVV10", "program": "our DFT code", "energy_above_hull_meV_per_atom": 11, "magnetic_order": "none"}, "notes_on_the_results": {"notes": ["Aligned by the mean electrostatic potential, HSE06's valence-band top lies 0.23 eV below r²SCAN+rVV10's, and its conduction-band bottom 0.21 eV above r²SCAN+rVV10's, whose gap is 1.01 eV with the supercell's settings. These values leave out spin–orbit coupling, which narrows the ground state's gap by 0.23 eV. Unless it is said below, a deep level stays put while those edges move, so its depth changes by that edge's shift.", "No negative state was found to be stable in the gap (though the crossing (0/−2) lies only 0.04 eV inside the conduction band).", "At a charge of +2, it has 1 Se at 2.88 Å and 3 Te at 2.91 Å, where Cd had 1 Se at 2.68 Å and 3 Te at 2.81 Å. At a charge of +1, with one unpaired electron and 58% of the atoms' spin on one Te and one Se, it has 3 Te at 2.91 Å and 1 Se at 3.33 Å, where Cd had 1 Se at 2.68 Å and 3 Te at 2.81 Å, and lies 0.6 Å off the site. At a charge of 0, it has 3 Te at 2.90 to 2.94 Å, where Cd had 1 Se at 2.68 Å and 3 Te at 2.81 Å, and lies 1.1 Å off the site.", "At a charge of −2 it or the atoms near it can rearrange, but the best such structure that was found misses being stable by 0.08 eV where it comes nearest: it has 2 Cd at 2.84 to 3.27 Å and 2 Te at 2.86 to 3.12 Å, where Cd had 1 Se at 2.68 Å and 3 Te at 2.81 Å, and lies 1.8 Å off the site, and one Te atom has moved 1.4 Å away from the defect's site.", "These energies put the crystal 11 meV per atom above its competing phases of other formulas, which is within the functional's error, so it is taken as level with them, which narrows the chemical potentials' range or fixes them.", "At a charge of +1 the defect can capture an electron from the conduction-band bottom, which frees 1.05 eV. The atoms then move, by 6.4 amu^½ Å in mass-weighted distance, and give 0.53 eV to phonons, so the emission peaks at 0.52 eV. Of that relaxation, 0.07 eV is the correction for the cell's size, mostly for the ions' polarisation beyond it. The motion and its forces are only those within the cell. By the forces that set off that motion, the phonons' mean energy is 12 meV, and so the Huang–Rhys factor is 43. That makes the band 0.19 eV wide at half its height in the cold, and 0.39 eV at 300 K. The two states' parabolas cross 0.13 eV up, which is the classical barrier to capture without light. Any error in HSE06's gap passes into these energies. Stiff modes rule the phonons' mean energy, so the Huang–Rhys factor is a lower bound. In our tests in GaN, this method's emission peaks were 0.15 to 0.9 eV too low.", "That near the valence-band top, and at so high a charge, (+2/+1) may not lie in the gap at all, given the error of the correction for the cell's size.", "The level (+2/+1) lies inside r²SCAN's own valence band, and would leave the gap if it moved with that edge to HSE06's. The charge +1 is stable by only 0.08 eV, which is within this method's error, so it may not be stable at all. Places off the site weren't searched at a charge of +4, and so small an ion may lie lower at one. Only the nearest neighbours are listed, so longer bonds may be left out.", "Another form of this crystal is 3 meV per atom lower, so this one may be unstable to a distortion that this supercell can't hold."]}, "run_times": {"this_property": ["Our DFT code, r²SCAN single point, 2 runs (8 atoms): 7 s (32 k-points) and 11 s (128 k-points) on 4 vCPUs (AMD EPYC).", "Our DFT code, r²SCAN single point with band energies, 3 runs (8 atoms): from 4 s (32 k-points, bands at 2 k-points) to 10 s (5×5×5 k-mesh, bands at 4 k-points) on 4 vCPUs (AMD EPYC), summing to 21 s.", "Our DFT code, HSE06 single point (8 atoms, 54 k-points): 25 s on 16 vCPUs (AMD EPYC).", "Our DFT code, r²SCAN DFPT Γ-point phonons, permittivity and Born charges with their ground state (8 atoms, 5×5×5 k-mesh, 7×7×7 k-mesh for the density and further k-points of its own for the field's response): 68 s on 16 vCPUs (AMD EPYC).", "pydefect, finite-size charge corrections, 26 runs: 2 to 3 s each on 4 vCPUs (AMD EPYC), summing to 53 s.", "Its runs, timed or not, include those on the perfect crystal, and any on an element, but not those behind its hull of competing phases."]}}